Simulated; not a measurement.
{"formula": "C12H20CoN6O8S2", "space_group": "C2/m", "property": "orbital make-up of the electronic states", "method": {"name": "r²SCAN+rVV10, with Löwdin's projections of the states", "program": "our DFT code", "known_error": "In our tests on 61 crystals, our DFT code and VASP agreed within 0.05 eV on a centre and 1 point on a share nine times in ten, but another choice of orbitals often changes a share by 10 to 60% of itself, and typically moves a centre by 0.1 eV, or by 0.3 for an early metal's d and 0.7 for a metal's p."}, "notes": ["Our DFT code projects the states on free atoms' orbitals, made orthogonal by Löwdin's method, and our own script averages over energy, so counts and shares are approximate.", "A shell's centre is the mean energy of the middle 80% of its filled states, over all its element's atoms, and its marks are the means around their 10% and 90% points. Its count includes its share of the bonds, so a formally empty shell has one too.", "What a shell has below the lowest energy that is counted, as in the 2s bands of N, O and F, is left out, so its count can be short.", "Energies are from the valence-band top, and states are counted down to −12 eV. A shell may have gaps between its marks, so its centre is a mean and needn't be a level. Weight in a distant band can pull a mark far out, and the centre too.", "The shares of the highest filled and the lowest empty state are means over any states that are degenerate with them. Those within 0.3 eV can differ, since a flatter band nearby can outweigh that state.", "The rest of the states lies in shells that aren't named, such as most elements' outer s, or in no orbital, as between the atoms. Most metals' empty p shells aren't projected on, so their neighbours' counts and shares take in part of that weight.", "The remaining notes are on the crystal's structure and ground state.", "Without a U, the gap in r²SCAN+rVV10 of a compound with moments on an open d shell can be several times too narrow.", "r²SCAN+rVV10 can choose the wrong magnetic order, or give one to a crystal that really has none."], "caution": "The crystal's structure or ground state is in some doubt; see the notes after the results.", "values": {"filled_shells": {"Co 3d": {"electrons_per_atom": 7.2, "centre_eV": -1.97, "lower_mark_eV": -5.6, "upper_mark_eV": -0.1}, "C 2p": {"electrons_per_atom": 2.5, "centre_eV": -6.2, "lower_mark_eV": -9.9, "upper_mark_eV": -3.1}, "O 2p": {"electrons_per_atom": 4.8, "centre_eV": -5.05, "lower_mark_eV": -9.3, "upper_mark_eV": -2.2}, "N 2p": {"electrons_per_atom": 2.7, "centre_eV": -6.39, "lower_mark_eV": -10.0, "upper_mark_eV": -1.5}, "H 1s": {"electrons_per_atom": 0.5, "centre_eV": -7.42, "lower_mark_eV": -9.8, "upper_mark_eV": -5.1}, "S 3p": {"electrons_per_atom": 4.4, "centre_eV": -2.6, "lower_mark_eV": -6.4, "upper_mark_eV": -1.1}}, "shares_within_0.3_eV_of_the_valence_band_top_percent": {"Co 3d": 83, "S 3p": 8, "O 2p": 3, "N 2p": 2, "C 2p": 2, "the rest": 1}, "shares_within_0.3_eV_of_the_conduction_band_bottom_percent": {"N 2p": 41, "C 2p": 32, "O 2p": 21, "H 1s": 2, "the rest": 3}, "shares_of_the_highest_filled_state_percent": {"Co 3d": 77, "S 3p": 12, "O 2p": 4, "N 2p": 4, "C 2p": 3}, "shares_of_the_lowest_empty_state_percent": {"N 2p": 39, "C 2p": 36, "O 2p": 19, "H 1s": 2, "S 3p": 1, "the rest": 4}, "other_spins_edge_below_the_valence_band_top_eV": 0.83, "other_spins_edge_above_the_conduction_band_bottom_eV": 0.0, "top_and_bottom_have_opposite_spins": true}, "structure": {"cell": {"a": 16.73, "b": 6.512, "c": 9.972, "beta": 112.3}, "sites": [["Co", "2a", 0, 0, 0], ["C", "4i", 0.1047, 0, 0.4606], ["C", "4i", 0.1845, 0, 0.5921], ["C", "4i", 0.2049, 0, 0.179], ["C", "4i", 0.2466, 0, 0.847], ["C", "4i", 0.2665, 0, 0.5912], ["C", "4i", 0.3278, 0, 0.8448], ["O", "4i", 0.0993, 0, 0.7257], ["O", "4i", 0.4138, 0, 0.7098], ["O", "8j", 0.0314, 0.2339, 0.8825], ["N", "4i", 0.1288, 0, 0.1295], ["N", "4i", 0.1757, 0, 0.7227], ["N", "4i", 0.3374, 0, 0.716], ["H", "4i", 0.1193, 0, 0.3632], ["H", "4i", 0.2357, 0, 0.947], ["H", "4i", 0.2793, 0, 0.4924], ["H", "4i", 0.3856, 0, 0.9425], ["H", "8j", 0.0151, 0.32, 0.1838], ["H", "8j", 0.0639, 0.1794, 0.8269], ["H", "8j", 0.0656, 0.1345, 0.4607], ["S", "4i", 0.3099, 0, 0.246]], "relaxed_in": "r²SCAN+rVV10", "starting_structure": "a measured one from the Crystallography Open Database"}, "ground_state": {"method": "r²SCAN+rVV10", "program": "our DFT code", "energy_above_hull_meV_per_atom": 340, "magnetic_order": "ferromagnetic", "kind_of_order_is_decided_in_this_method": false}, "notes_on_the_results": {"notes": ["The remaining notes are on the crystal's structure and ground state.", "Its volume ends 7% smaller than in the measured structure from which it began. The calculation leaves out thermal and zero-point expansion.", "The magnetic order is undecided, since the lowest states are too close to rank with confidence."]}, "run_times": {"this_property": ["Our DFT code, r²SCAN+rVV10 single point with density of states (49 atoms, 48 k-points, 486-point k-mesh for the density of states, spin-polarised): 3.8 min on 16 vCPUs (Intel Xeon)."]}}